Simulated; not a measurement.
{"property": "binding of a point defect to a dislocation", "host": "GaN", "host_structure": "wurtzite", "dislocation": "threading mixed (a+c) dislocation", "burgers_vector": "1/3⟨11-23⟩, 6.08 Å long", "line": "[0001]", "glide_plane": "{1-100}", "form": "a bonding from a further search, split or spread over 8 Å", "defect": "interstitial O", "series": ["Interstitials at the threading mixed (a+c) dislocation in GaN, by defect", "Interstitial O at the dislocations of GaN, by dislocation"], "definition": "The defect's energy in the perfect crystal less that at its best place found at the core, each over the same cell without it, so that a positive value means attraction. The defect is defined by the atoms added and removed, and may take any shape. The main value has the Fermi level at the middle of each method's own gap, and on each side the charge that HSE06 makes stable there, among those found. The cores' own bands keep their filling.", "cell": "A periodic cell of 672 atoms, 10.4 Å long along the line, has two straight dislocations of opposite sign. Each lies 17 Å from the nearest other, and the cell was strained to cancel its mean stress, except along the line. One dislocation takes the defect.", "method": "Plane-wave PAW DFT in our DFT code, at 0 K, with no vibrations or spin–orbit coupling. Every run has a cutoff of 330 eV (the middle of its fade, and below the program's default for many elements) and Gaussian smearing of 0.01 eV. r²SCAN relaxed the structures, at its own lattice. The values in HSE06 and a dielectric-dependent r²SCAN hybrid (18.4% exact exchange, which is 1/ε∞ in r²SCAN) are single points on those. Each supercell's energy follows our DFT code's search for lower electronic states, magnetic ones included. The reference is a perfect supercell of 672 atoms with the same length along the line. Forces are under 0.02 eV/Å, at the k-point (¼, ¼, ¼). Charged cells have Kumagai and Oba's correction, with r²SCAN's static permittivity (a mean of 9.9), and the two cells are aligned by the potential at the atoms farthest from the cores. A charge counts only where our own test finds its carriers bound to the defect, and not spread through the cell or along a core. A carrier that only a hybrid's own relaxation would trap is missed.", "search": "At the core the learned potential PET-MAD made 96 relaxations, from unlike hollows and other places and from random leaps. At each charge of the main search another learned potential relaxed 76 starts. In 312 more in all, the interstitial had changed places with a near atom. DFT relaxed 39 structures: the lowest of those, and at other charges its own lowest and some with a bond opened. The perfect crystal was searched likewise, with 25 in DFT.", "known_errors": "This kind of calculation missed its small check against measurements. In Si, r²SCAN binds neutral O 44% and neutral B 90% more strongly than measured, and neutral Au 53% more weakly, though measurements average over sites. A weaker check of sites, mostly against images of nitride alloys, passed with 9 of 10: in eight cases in GaN, AlN and diamond (four from one experiment) r²SCAN puts the solute on the observed side of the core, as its size alone would, and in GaN it picks the dislocation that gathers more Al, but not the one that gathers more Mg. Binding energies in other hosts, and the charge levels, are unchecked. In 15 repeats, a cell with 1.8 times the atoms changed r²SCAN's binding by 0.025 eV (3%) on average, and by up to 0.08 eV (20%) for a charged dopant in GaAs. In 5, a longer line changed it by 0.016 eV (1%) on average. In 29 random cases, two searches from different seeds, one twice as wide and neither with exchanges of atoms, gave main values within 0.05 eV in 25. For a vacancy and an interstitial in SiC they differed by 0.6 and 0.7 eV (19 and 66%). In 6 cases the energy at some charge differed by over 0.1 eV, so the other charges and the levels are less sure. On 67 bindings in 14 semiconductors, r²SCAN in VASP differed by 0.024 eV (2%) on average, and at most by 0.18 eV (43%), for Cu in InP. That leaves out five in which VASP ended in another spin state, and those in which it gave no value. In 58 tests of r²SCAN, PBEsol and RPBE on small cells, these settings gave forces within 0.5% of those at 600 eV with the default cores.", "doubts": ["Some of these results are doubtful; see the notes after them."], "charge": {"at_the_core": 0, "in_the_perfect_crystal": 0}, "binding_energy_eV": {"dielectric-dependent r²SCAN hybrid": 5.07}, "charge_levels": {"about": "Transitions between the charges that count, in eV above the perfect crystal's valence edge, so with no shallow, hydrogen-like ones. HSE06 has only the charges that r²SCAN makes stable, or nearly so, in or near its gap, at the core or in the crystal. The core's are given only within the window in which the clean core stays neutral, as judged by the clean array's bands and by opening or forming a bond to trap two carriers, with like trials of one.", "r²SCAN": {"crystal's_gap": 2.37, "in_the_perfect_crystal": {"+2/+1": 0.99, "+1/0": 1.01, "0/−2": 2.14}, "at_the_core": "none found"}, "HSE06": {"crystal's_gap": 3.21, "in_the_perfect_crystal": {"+2/+1": 1.5, "+1/0": 1.5, "0/−2": 2.81}, "at_the_core": "none found"}}, "structures_in_r²SCAN": {"about": "Of the main states. Atoms are given in Å from the guest, with z along the line, and at the core y normal to {1-100}. The crystal's nearest neighbours are 1.95 Å apart. An interstitial's clean site is the six nearest atoms of the clean cell. A Löwdin charge depends on its basis, and suits only a comparison of the two places.", "clean_core": {"period_ang": 5.18, "in_5.18_ang_of_line": {"rings_of_3_4_5_or_7_atoms": {"4": 2}, "atoms_without_their_four_usual_neighbours": {"Ga bonded to 3 N": 2, "N bonded to 3 Ga": 2}}, "shortest_and_longest_bonds_ang": {"Ga–N": [1.84, 2.31]}, "least_and_greatest_bond_angle_deg": [81, 143]}, "at_the_core": {"ang_from_the_core's_middle": 0.9, "side": "away from the extra half-plane (stretched)", "clean_site's_Voronoi_volume_percent_over_the_crystal's": 2.8, "electron's_potential_energy_at_the_clean_site_over_the_far_atoms'_eV": 0.23, "nearest_atoms": "3 Ga at 1.87–1.94 Å", "host_atoms_that_moved_over_0.3_bonds": 9, "Lowdin_charge_e": -0.7, "moment_added_to_the_cell_muB": 0.0, "atoms": ["O 0.00 0.00 0.00", "Ga 1.63 0.62 0.69", "Ga 0.03 -0.16 -1.89", "Ga -1.53 -0.51 1.07", "N -0.93 -2.40 1.12", "N -1.48 0.79 -2.37", "Ga -0.80 -2.70 -0.78", "N 1.69 2.47 0.18", "N 3.02 -0.43 -0.17", "N 1.57 0.69 2.59", "N 1.59 0.67 -2.59", "N -3.10 0.45 0.34", "N -0.31 -1.95 -2.68", "Ga 0.03 3.19 0.95", "N -1.68 -0.29 2.92", "Ga -0.21 0.74 3.35", "Ga 1.69 2.42 -1.76"]}, "in_the_perfect_crystal": {"nearest_atoms": "1 N + 2 Ga at 1.46–1.93 Å", "host_atoms_that_moved_over_0.3_bonds": 0, "Lowdin_charge_e": -0.46, "moment_added_to_the_cell_muB": 0.0, "relaxation_volume_from_the_cell's_pressure_ang3": 10.5, "atoms": ["O 0.00 0.00 0.00", "N -0.70 0.40 1.22", "Ga -0.52 0.30 -1.72", "Ga 1.17 -0.68 1.38", "N 1.13 -0.65 -2.08", "Ga -0.59 2.28 1.41", "Ga -2.26 -0.63 1.41", "N 1.08 -2.48 0.68", "N 2.69 0.31 0.68", "Ga 1.06 -2.43 -1.29", "Ga 2.63 0.30 -1.29", "N -0.56 2.19 -1.98", "N -2.18 -0.61 -1.98", "N 1.03 3.07 0.68", "N -2.15 -2.42 0.68", "Ga 1.03 3.06 -1.28", "Ga -2.14 -2.42 -1.28"]}}, "notes_on_the_results": {"doubts": ["Atoms over two bonds from the defect moved by up to 0.9 Å, so the core has shifted or been rebuilt, and the value holds for one defect in each 10 Å of line."]}, "run_times": ["r²SCAN relaxation of the host alone in the dipole's cell, with a search for lower electronic states, in our DFT code (672 atoms): 1,044 s on 32 vCPUs (AMD EPYC).", "a search of a defect's sites and shapes, with the learned potential PET-MAD, 2 runs (672 atoms): 580 to 774 s each on 16 vCPUs (AMD EPYC).", "r²SCAN relaxation of the defect in the dipole's cell, with a search for lower electronic states, in our DFT code, 39 runs (673 atoms): 39 to 221 s each on one H100.", "relaxations with a learned potential, and not DFT, 19 runs (673 atoms): 9 to 43 s each on one shared H100.", "r²SCAN relaxation of the host after the guest has left, in the dipole's cell, with a search for lower electronic states, in our DFT code, 10 runs (672 atoms): 44 to 71 s each on one H100.", "HSE06 single point of the defect in the dipole's cell, with a search for lower electronic states, in our DFT code, 4 runs (673 atoms): 100 to 254 s each on one H100.", "HSE06 single point of the host alone in the dipole's cell, with a search for lower electronic states, in our DFT code (672 atoms): 86 s on one H100.", "r²SCAN relaxation of carriers that the clean core traps, in the dipole's cell, with a search for lower electronic states, in our DFT code, 10 runs (672 atoms): 954 to 6,471 s each on 32 vCPUs (AMD EPYC, Intel Xeon).", "r²SCAN relaxation of the host after the guest has left, in the dipole's cell, with a search for lower electronic states, in our DFT code (672 atoms): 1,127 s on 32 vCPUs (AMD EPYC).", "HSE06 single point of carriers that the clean core traps, in the dipole's cell, with a search for lower electronic states, in our DFT code, which lacked memory, which ended unfinished: 1,293 s on 60 vCPUs (Intel Xeon).", "HSE06 single point of carriers that the clean core traps, in the dipole's cell, with a search for lower electronic states, in our DFT code (672 atoms): 4,823 s on 32 vCPUs (Intel Xeon).", "dielectric-dependent r²SCAN hybrid single point of the defect in the dipole's cell, with a search for lower electronic states, in our DFT code (673 atoms): 114 s on one H100.", "dielectric-dependent r²SCAN hybrid single point of the host alone in the dipole's cell, with a search for lower electronic states, in our DFT code (672 atoms): 103 s on one H200.", "r²SCAN relaxation of the host alone in the perfect supercell, with a search for lower electronic states, in our DFT code (672 atoms): 531 s on 32 vCPUs (AMD EPYC).", "r²SCAN relaxation of the defect in the perfect supercell, with a search for lower electronic states, in our DFT code, 25 runs (673 atoms): 39 to 319 s each on one H100.", "HSE06 single point of the defect in the perfect supercell, with a search for lower electronic states, in our DFT code, 4 runs (673 atoms): 89 to 103 s each on one H100.", "HSE06 single point of the host alone in the perfect supercell, with a search for lower electronic states, in our DFT code (672 atoms): 81 s on one H100.", "dielectric-dependent r²SCAN hybrid single point of the defect in the perfect supercell, with a search for lower electronic states, in our DFT code (673 atoms): 108 s on one H100.", "dielectric-dependent r²SCAN hybrid single point of the host alone in the perfect supercell, with a search for lower electronic states, in our DFT code (672 atoms): 99 s on one H200."]}